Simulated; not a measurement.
{"formula": "Ba3AsN", "space_group": "Pnma", "property": "spin–orbit splittings at the band edges", "method": {"name": "r²SCAN with spin–orbit coupling", "program": "dft", "known_error": "In our tests on 11 semiconductors with no atom heavier than tellurium, r²SCAN's split-off energies were typically 5% under the measured ones (in Carrier and Wei, arXiv:cond-mat/0403409), while its gaps are usually too narrow, and its spin splittings have had only one test against measurement (Sakano et al., arXiv:1205.3005)."}, "notes": ["The bands, and so the gap, were made self-consistent with spin–orbit coupling, with no atom moved.", "The crystal has an inversion, which with time reversal keeps every level twofold, so no band's spins are split."], "caution": "The crystal's structure or ground state is in some doubt; see the notes after the results.", "structure": {"cell": {"a": 7.679, "b": 10.74, "c": 7.496}, "sites": [["Ba", "4c", 0.0234, 0.25, 0.0759], ["Ba", "8d", 0.2056, 0.0406, 0.7045], ["As", "4c", 0.4534, 0.25, 0.9878], ["N", "4a", 0, 0, 0]], "relaxed_in": "r²SCAN+rVV10", "starting_structure": "a calculated one from the Alexandria database"}, "values": {"r²SCAN_gap_without_the_coupling_eV": 0.56, "r²SCAN_gap_with_the_coupling_eV": 0.52, "valence_top_at": "Γ", "conduction_bottom_at": "Γ", "valence_spin_splitting_meV": 0, "valence_spin_splitting_coefficient_α_eV_Å": 0, "conduction_spin_splitting_meV": 0, "conduction_spin_splitting_coefficient_α_eV_Å": 0}, "ground_state": {"method": "r²SCAN+rVV10", "program": "dft", "energy_above_hull_meV_per_atom": 26, "magnetic_order": "none"}, "notes_on_the_results": {"notes": ["Without the coupling, neither edge is a threefold level that lies clear of the other bands, so no split-off energy is given.", "The remaining notes are on the crystal's structure and ground state.", "The crystal lies 26 meV per atom above another structure of this formula, one built by analogy with a form of Ba₃SbN, in space group P6_3/mmc.", "At its size, the gap in r²SCAN+rVV10 is typically 20 to 40% too narrow, by our tests, and can be under half the real one."]}, "run_times": {"this_property": ["r²SCAN single point, 2 runs (20 atoms): 16 s (3×3×3 k-mesh) and 32 s (72 k-points) on 4 vCPUs (AMD EPYC).", "r²SCAN single point with band energies (20 atoms, 36 k-points, bands at 72 k-points): 20 s on 16 vCPUs (AMD EPYC).", "r²SCAN single point with band energies (20 atoms, 36 k-points, bands at 4 k-points): 21 s on 4 vCPUs (AMD EPYC).", "r²SCAN+SOC single point with band energies (20 atoms, 24 k-points, with a search for the band edges over many further k-points): 43 s on 16 vCPUs (AMD EPYC).", "Together these used 21 vCPU-minutes."]}}